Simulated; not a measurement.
{"formula": "Sb2S3", "space_group": "Pnma", "property": "point defect", "of": {"defect": "interstitial H"}, "method": {"name": "r²SCAN+rVV10 supercell at one k-point, searched from several starting structures in PBEsol, corrected for its size, and set against HSE06's band edges, with the energies of the states that are stable or nearly so from a larger supercell of 120 atoms", "program": "VASP 6.6.1, with our DFT code for the band edges and the permittivity, and pydefect 0.10.1 for the correction", "known_error": "Hydrogen's levels were 0.07 eV from measured ones on average in eight semiconductors; formation energies were 0.5 eV off for Schottky and Frenkel pairs, nearly all in halides, and a like calculation of neutral oxygen vacancies was 0.8 eV off; those tests had no larger supercell."}, "notes": ["Charges from +1 to −1 were calculated, in a supercell of 60 atoms whose images lie 11.2 Å apart. There, at one mean-value k-point, away from Γ, VASP relaxed 26 defect structures with PBEsol, and then, with r²SCAN+rVV10, the best at each charge that the defect held. A relaxation stops, often at its first step in the second functional, once it is predicted to gain under 4 meV more in the first or 8 meV in the second, and that gain is counted. One that runs out of steps may have up to 50 meV left. The size correction (after Kumagai and Oba) uses a static permittivity of 11 to 123 by axis.", "Only its likeliest places were calculated, so a lower one may have been missed. Only the nearest neighbours are listed, so longer bonds may be left out.", "The remaining notes are on the crystal's structure and ground state.", "The gap in r²SCAN+rVV10 is typically 20 to 30% too narrow, by our tests."], "caution": "The crystal's structure or ground state is in some doubt; see the notes after the results.", "values": {"host_band_gap_eV": 1.82, "stable_charges": [1, -1], "transition_levels": [{"charges": "+1/-1", "above_valence_band_eV": 1.27, "below_conduction_band_eV": 0.55}], "formation_energy_with_fermi_level_at_valence_band_top_eV": {"+1": -0.08, "-1": 2.46}, "formation_energy_with_fermi_level_in_mid_gap_eV": 0.84, "growth_for_these_energies": {"favours_the_defect": "most", "chemical_potentials_from_elements_at_0_K_eV": {"H": -0.71}, "in_equilibrium_with": ["H₂ gas at 1000 K and 1 bar"]}}, "structure": {"cell": {"a": 11.479, "b": 3.842, "c": 11.215}, "sites": [["Sb", "4c", 0.0289, 0.25, 0.1732], ["Sb", "4c", 0.3526, 0.25, 0.965], ["S", "4c", 0.0496, 0.25, 0.6223], ["S", "4c", 0.2045, 0.25, 0.3091], ["S", "4c", 0.376, 0.25, 0.5608]], "relaxed_in": "r²SCAN+rVV10", "starting_structure": "a calculated one from the Materials Project"}, "ground_state": {"method": "r²SCAN+rVV10", "program": "our DFT code", "energy_above_hull_meV_per_atom": 0, "magnetic_order": "none"}, "notes_on_the_results": {"notes": ["Aligned by the mean electrostatic potential, HSE06's valence-band top lies 0.21 eV below r²SCAN+rVV10's, and its conduction-band bottom 0.17 eV above r²SCAN+rVV10's, whose gap is 1.45 eV with the supercell's settings. These values leave out spin–orbit coupling, which narrows the ground state's gap by 0.05 eV. Unless it is said below, a deep level stays put while those edges move, so its depth changes by that edge's shift.", "With r²SCAN+rVV10, VASP also relaxed the states that are stable or nearly so in a larger supercell, of 120 atoms whose images lie 16.0 Å apart, and corrected them likewise. That changed their energies by −0.02 eV at +1 and +0.06 eV at −1. The results include those changes, while the structures and any other state's energy are the first cell's. Counting from the valence-band top, the first cell alone gave (+1/−1) at 1.23 eV.", "The level (+1/−1) takes more than one electron at once (negative U), and there the charge 0 lies 0.55 eV higher by a hydrogen-like estimate.", "At a charge of +1, it has 1 S at 1.36 Å. At a charge of −1, it has 1 Sb at 1.77 Å, and one Sb atom has moved 0.9 Å towards it.", "H₂ is taken as no richer than at 1000 K and 1 bar, and all else is at 0 K. Steam and hydrogen's other gaseous compounds are counted only as solids at 0 K, so in a crystal that hydrogen reduces easily the true formation energy is higher. With the Fermi level less than 0.08 eV above the valence-band top its energy is below zero, so it would form until it had pushed the Fermi level back.", "The remaining notes are on the crystal's structure and ground state.", "The crystal's relaxation began in space group Pmn2_1 with 20 atoms in the primitive cell, and ended within 0.03 Å of the higher symmetry of space group Pnma.", "Only estimates put some other structures of this formula higher, so one may still be lower. They rest partly on a stored DFT result in ABINIT's r²SCAN, shifted by a fit to the scale of our DFT code's r²SCAN+rVV10, and partly on a structure that a learned potential relaxed, and DFT didn't."]}, "run_times": {"this_property": ["Our DFT code, r²SCAN single point, 2 runs (20 atoms): 13 s (20 k-points) and 20 s (90 k-points) on 4 vCPUs (AMD EPYC).", "Our DFT code, r²SCAN single point with band energies (20 atoms, 20 k-points, bands at 59 k-points): 11 s on 16 vCPUs (AMD EPYC).", "Our DFT code, r²SCAN single point with band energies, 5 runs (20 atoms): from 13 s (20 k-points, bands at 4 k-points) to 18 s (48 k-points, bands at 4 k-points) on 4 vCPUs (AMD EPYC), summing to 80 s.", "Our DFT code, HSE06 single point with band energies (20 atoms, 32 k-points, bands at 2 k-points): 1.9 min on 32 vCPUs (AMD EPYC).", "Our DFT code, r²SCAN DFPT Γ-point phonons, permittivity and Born charges with their ground state (20 atoms, 32 k-points, 32-point k-mesh for the density and further k-points of its own for the field's response): 2.4 min on 16 vCPUs (AMD EPYC).", "Our DFT code, r²SCAN DFPT Γ-point phonons with their ground state (20 atoms, 126 k-points): 2.1 min on 16 vCPUs (AMD EPYC).", "pydefect, finite-size charge corrections, 28 runs: 2 to 3 s each on 4 vCPUs (AMD EPYC), summing to 62 s.", "Its runs, timed or not, include those on the perfect crystal, and any on an element, but not those behind its hull of competing phases."]}}